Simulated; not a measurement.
{"formula": "MgMnCo2C", "space_group": "P4/mmm", "property": "magnetic moments under pressure", "method": {"name": "r²SCAN, from cells of slightly less and more volume with the shape and atoms relaxed, at 0 K", "program": "dft", "known_error": "In our tests of r²SCAN on three strongly magnetic metals, the net moment's fall with pressure was within 12% of the measured one in two of them, but three times too small in YFe₂, and in 29 crystals whose d ln m/d ln V was 1 or more, another meta-GGA found no magnetic order in half, and typically differed by a factor of two in the rest."}, "notes": ["The remaining notes are on the crystal's structure and ground state.", "r²SCAN puts the magnetic metals Cr, Fe and Co too low in energy beside many of their compounds, so one that has been made can seem unstable, most of all where that element is among its competing phases.", "r²SCAN can give a metal moments that are too large, or that the real one lacks, and can choose the wrong order."], "caution": "The crystal's structure or ground state is in some doubt; see the notes after the results.", "values": {"log_moment_slope_with_log_volume": 1.34, "hydrostatic_bulk_modulus_GPa": 129}, "structure": {"cell": {"a": 3.861, "c": 3.918}, "sites": [["Mg", "1a", 0, 0, 0], ["Mn", "1c", 0.5, 0.5, 0], ["Co", "2e", 0, 0.5, 0.5], ["C", "1d", 0.5, 0.5, 0.5]], "relaxed_in": "r²SCAN", "starting_structure": "a calculated one from the Alexandria database"}, "ground_state": {"method": "r²SCAN", "program": "dft", "energy_above_hull_meV_per_atom": 115, "magnetic_order": "antiferromagnetic"}, "notes_on_the_results": {"notes": ["With 2% less and more volume (steps of 0.02 in ln V), and the shape and atoms relaxed, in the same magnetic order, the pressure changes by +2.68 and −2.49 GPa, which is a bulk modulus of 129 GPa. Each 1% of volume changes a by 0.33% and c by 0.35%.", "The integral of the spin density's size, which is 1.27 μB per atom, changes by −2.80% when squeezed and by +2.57% when stretched, so d ln m/d ln V is 1.34.", "The remaining notes are on the crystal's structure and ground state.", "In its magnetic order, a distortion strains the crystal by up to 1.6%, which is averaged out in the structure that is given."]}, "run_times": {"this_property": ["r²SCAN relaxation in a fixed cell, 7 runs (10 atoms, 9×9×9 k-mesh, spin-polarised, 1 step): 17 to 22 s each on 16 vCPUs, summing to 2.1 min."]}}